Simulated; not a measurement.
{"formula": "Cs2H2P2O7", "space_group": "C2/c", "property": "band gap under pressure", "method": {"name": "r²SCAN, from cells of slightly less and more volume with the shape and atoms relaxed, at 0 K", "program": "dft", "known_error": "In our tests of r²SCAN on nine mostly stiff crystals without moments, the gap's dE/d ln V was on average 1.0 eV from the measured one and its dE/dP 7 meV per GPa, though a soft crystal's error per GPa can be many times that."}, "notes": ["The remaining notes are on the crystal's structure and ground state.", "The gap in r²SCAN is typically 20 to 30% too narrow, by our tests."], "values": {"gap_slope_with_pressure_meV_per_GPa": 157, "gap_slope_with_log_volume_eV": -3.74, "least_direct_gap_slope_with_log_volume_eV": -3.74, "hydrostatic_bulk_modulus_GPa": 23.9}, "structure": {"cell": {"a": 8.013, "b": 9.005, "c": 11.486, "beta": 90.51}, "sites": [["Cs", "8f", 0.0052, 0.228, 0.0217], ["H", "8f", 0.1919, 0.1986, 0.7382], ["P", "8f", 0.184, 0.4858, 0.7376], ["O", "4e", 0, 0.439, 0.25], ["O", "8f", 0.1872, 0.3426, 0.8054], ["O", "8f", 0.2054, 0.1012, 0.6933], ["O", "8f", 0.2243, 0.4809, 0.611]], "relaxed_in": "r²SCAN", "starting_structure": "a measured one from the Crystallography Open Database"}, "ground_state": {"method": "r²SCAN", "program": "dft", "energy_above_hull_meV_per_atom": 0, "band_gap_eV": 6.0, "magnetic_order": "none"}, "notes_on_the_results": {"notes": ["With 2% less and more volume (steps of 0.02 in ln V), and the shape and atoms relaxed, the pressure changes by +0.51 and −0.45 GPa, which is a bulk modulus of 23.9 GPa. Each 1% of volume changes a by 0.47%, b by 0.16% and c by 0.37%, and the angles too.", "The r²SCAN gap changes by +75 meV when squeezed and by −75 meV when stretched, so dE/d ln V is −3.74 eV and dE/dP is 156.8 meV per GPa.", "The gap stays direct, so the least direct gap has nearly the same slope."]}, "run_times": {"this_property": ["r²SCAN relaxation in a fixed cell, 9 runs (26 atoms, 96 k-points): from 19 s (2 steps) to 33 s (7 steps) on 16 vCPUs (AMD EPYC), summing to 4.0 min.", "r²SCAN single point with band energies, 3 runs (26 atoms, 24 k-points): from 7 s (bands at 28 k-points) to 11 s (bands at 36 k-points) on 16 vCPUs (AMD EPYC), summing to 27 s.", "Together these used 71 vCPU-minutes."]}}